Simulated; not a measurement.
{"formula": "Sb2TeS2", "space_group": "R-3m", "property": "Mössbauer parameters", "of": {"nucleus": "121Sb"}, "method": {"name": "r²SCAN+rVV10", "program": "dft", "known_error": "In our tests its isomer shifts missed 16 measured ones by 0.5 mm/s on average, and its quadrupole couplings missed 83 measured ones of various elements, three of them Sb's, by 10% in the median."}, "notes": ["The parameters are for atoms at rest. Velocities are for the γ ray of 37.13 keV. The coupling is eQVzz, for the ground level's tabulated quadrupole moment Q of −543 mb (Stone, IAEA, INDC(NDS)-0833, 2021).", "The isomer shift is against InSb, from the density at the nucleus by a straight line that is fitted to the measured shifts of 16 sites. In our tests that line put InSb itself at +0.47 mm/s, and not at zero. How well it ranks similar crystals hasn't been tested.", "Spin–orbit coupling is left out, which can move the gradients at and beside Sb and Te. In our tests it moved some heavy elements' by next to nothing, and Bi's in Bi₂Se₃ by over half.", "The remaining notes are on the crystal's structure and ground state.", "Without spin–orbit coupling, a narrow gap in r²SCAN+rVV10 of a compound of Sb, Te, Hg or Tl can be too wide as well as too narrow.", "With spin–orbit coupling a gap in r²SCAN+rVV10 is usually too narrow, so it needn't be nearer the real one than the gap without."], "caution": "The crystal's structure or ground state is in some doubt; see the notes after the results.", "values": {"sites": {"Sb": {"isomer_shift_mm_per_s": -7.13, "quadrupole_coupling_mm_per_s": 0.16, "Vzz_1e21_V_per_m2": -0.37, "asymmetry": 0, "Vzz_axis": "along c"}}}, "structure": {"cell": {"a": 4.026, "c": 28.829}, "sites": [["Sb", "6c", 0, 0, 0.4063], ["Te", "3a", 0, 0, 0], ["S", "6c", 0, 0, 0.2137]], "relaxed_in": "r²SCAN+rVV10", "starting_structure": "a calculated one from the Alexandria database"}, "ground_state": {"method": "r²SCAN+rVV10", "program": "dft", "energy_above_hull_meV_per_atom": 109, "magnetic_order": "none"}, "notes_on_the_results": {"notes": ["By Löwdin's projections, Sb's valence shell holds 1.92 s and 2.47 p electrons, of which the p orbital along the axis of Vzz holds 0.83 electrons, and the two across it 0.82 each on average. These counts move charge from anions to cations, so they compare only between sites with like neighbours, and to about 0.03 electron. In our tests an imbalance of under 0.2 electron followed the gradient poorly. In a few test crystals an s electron was worth about −19 mm/s of shift, and a p electron +1.", "The remaining notes are on the crystal's structure and ground state.", "Another structure of this formula, one built by analogy with a form of Sb₂TeSe₂, in space group R3m, lies 65 meV per atom below the crystal."]}, "run_times": {"this_property": ["r²SCAN+rVV10 single point with electric field gradients (5 atoms, 392 k-points): 10 s on 4 vCPUs (AMD EPYC).", "r²SCAN+rVV10 single point (5 atoms, 392 k-points): 13 s on 4 vCPUs (AMD EPYC).", "Together these used 92 vCPU-seconds."]}}